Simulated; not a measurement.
{"formula": "C15H16N2O", "space_group": "Cc", "property": "Bader charges", "method": {"name": "r²SCAN+rVV10, with Bader's analysis of the density", "program": "our DFT code", "known_error": "In our tests on over 100 crystals, our DFT code's and VASP's mean charges of an element differed by 0.01 e in the median, and by about 0.3 e at most, in perchlorates, where our DFT code's match a calculation with all the electrons."}, "notes": ["Sites are numbered by element in the order of the structure's list, and are given only where an element's atoms differ by 0.05 e or more.", "A Bader charge is not an oxidation state: in a salt it's usually smaller, and in an alloy it also counts how the atoms share the space.", "Our own script averages the atoms' charges, and gives any maximum of the density on a bond between two like atoms of a non-metal or metalloid to those atoms.", "The remaining notes are on the crystal's structure and ground state.", "In a crystal of molecules, the gap in r²SCAN+rVV10 was typically 35 to 45% narrower than by G₀W₀ in our tests."], "values": {"mean_charges_e": {"C": 0.19, "H": 0.07, "O": -1.28, "N": -1.32}, "charges_of_unlike_sites_e": {"C1": -0.02, "C2": 1.52, "C3": 0.0, "C4": -0.05, "C5": 0.39, "C6": -0.03, "C7": 0.38, "C8": -0.03, "C9": -0.05, "C10": 0.39, "C11": 0.01, "C12": 0.36, "C13": -0.05, "C14": 0.02, "C15": 0.03, "H1": 0.02, "H2": 0.03, "H3": 0.06, "H4": 0.04, "H5": 0.05, "H6": 0.05, "H7": 0.02, "H8": 0.05, "H9": 0.05, "H10": 0.53, "H11": 0.01, "H12": 0.01, "H13": 0.05, "H14": 0.04, "H15": 0.04, "H16": 0.02, "N1": -1.37, "N2": -1.28}, "mean_basin_volumes_Å3": {"C": 9.1, "H": 6.4, "O": 18.5, "N": 12.8}}, "structure": {"cell": {"a": 6.609, "b": 17.589, "c": 10.294, "beta": 106.25}, "sites": [["C", "4a", 0, 0.0009, 0], ["C", "4a", 0.0084, 0.2281, 0.9193], ["C", "4a", 0.0163, 0.4315, 0.7521], ["C", "4a", 0.0671, 0.4235, 0.2238], ["C", "4a", 0.0731, 0.2902, 0.733], ["C", "4a", 0.0983, 0.4987, 0.7079], ["C", "4a", 0.1108, 0.3713, 0.7073], ["C", "4a", 0.1824, 0.1842, 0.8832], ["C", "4a", 0.1771, 0.3722, 0.1671], ["C", "4a", 0.2412, 0.4748, 0.6355], ["C", "4a", 0.2663, 0.2402, 0.7969], ["C", "4a", 0.2862, 0.1592, 0.3283], ["C", "4a", 0.3169, 0.3975, 0.0955], ["C", "4a", 0.3533, 0.4742, 0.0778], ["C", "4a", 0.3632, 0.0767, 0.3333], ["H", "4a", 0.041, 0.0462, 0.4433], ["H", "4a", 0.1468, 0.0241, 0.0659], ["H", "4a", 0.1093, 0.1345, 0.8245], ["H", "4a", 0.1532, 0.3117, 0.176], ["H", "4a", 0.1621, 0.1694, 0.2339], ["H", "4a", 0.2246, 0.1722, 0.4136], ["H", "4a", 0.2264, 0.0397, 0.2937], ["H", "4a", 0.2991, 0.1634, 0.9734], ["H", "4a", 0.327, 0.2138, 0.7197], ["H", "4a", 0.3247, 0.3627, 0.5866], ["H", "4a", 0.3907, 0.2755, 0.861], ["H", "4a", 0.3983, 0.3561, 0.05], ["H", "4a", 0.4347, 0.0595, 0.4383], ["H", "4a", 0.4269, 0.4547, 0.4278], ["H", "4a", 0.4607, 0.0957, 0.7803], ["H", "4a", 0.4784, 0.2374, 0.1393], ["O", "4a", 0.4248, 0.287, 0.5094], ["N", "4a", 0.2458, 0.3967, 0.6366], ["N", "4a", 0.4564, 0.2124, 0.3344]], "relaxed_in": "r²SCAN+rVV10", "starting_structure": "a measured one from the Crystallography Open Database"}, "ground_state": {"method": "r²SCAN+rVV10", "program": "our DFT code", "energy_above_hull_meV_per_atom": 125, "magnetic_order": "none"}, "notes_on_the_results": {"notes": ["The remaining notes are on the crystal's structure and ground state.", "Its volume ends 6% smaller than in the measured structure from which it began. The calculation leaves out thermal and zero-point expansion."]}, "run_times": {"this_property": ["Our DFT code, r²SCAN+rVV10 single point with Bader charges (68 atoms, 80 k-points): 29 s on 16 vCPUs (AMD EPYC)."]}}